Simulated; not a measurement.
{"formula": "Na2S2", "space_group": "P6_3/mmc", "property": "relaxed structure and ground state", "method": {"name": "OFR2", "program": "VASP 6.6.1", "in_general": "The crystal is relaxed with density functional theory in VASP, a plane-wave PAW code, using OFR2, a meta-GGA functional that takes the density's Laplacian in place of the orbitals' kinetic energy, with spin. DFT starts from a learned potential's guess (PET-MAD or PET-OMat) where that lies near the starting structure, and from the starting structure too where the guess goes far. A few collinear magnetic orders are tried wherever a moment survives, and the relaxation keeps the starting symmetry unless such an order lowers it. All this is at 0 K, for perfectly ordered crystals, without zero-point energy, spin–orbit coupling, a Hubbard U or long-range dispersion forces. VASP gives the energies, forces and stresses, and our own optimiser moves the atoms and the cell, with the stress corrected for the finite cutoff. In our tests 14 of 17 magnets with up to four atoms gave a result, for 4 to 38 core-hours each, and most larger ones hadn't after three hours on 16 CPUs. Its stress missed its energy's slope by enough to move the volumes of elemental H, Mn and Fe by 4 to 5%, and its forces on Zr were noisy by up to 0.08 eV/Å. Two elements that it doesn't take here converged in it to energies that seem too low by over 0.1 eV per atom, and a compound could do the same.", "caveats": ["In our tests this functional took one or more elements, which it isn't run on, to energies that seem too low by over 0.1 eV per atom. A compound could do the same.", "This is β-Na₂S₂, one of its two hexagonal forms."]}, "notes": ["Its formula, as written here, counts as 2 formula units."], "values": {"volume_Å3_per_atom": 21.35, "density_g_per_cm3": 2.14, "formation_energy_eV_per_atom": -0.903, "band_gap_eV": 1.37, "least_direct_gap_eV": 1.37, "magnetic_order": "none"}, "structure": {"cell": {"a": 4.421, "c": 10.09}, "sites": [["Na", "2a", 0, 0, 0], ["Na", "2c", "1/3", "2/3", 0.25], ["S", "4f", "1/3", "2/3", 0.6423]], "relaxed_in": "OFR2", "starting_structure": "a calculated one from the Materials Project", "before_relaxation": {"space_group": "P6_3/mmc", "cell": {"a": 4.452, "c": 10.176}, "sites": [["Na", "2a", 0, 0, 0], ["Na", "2c", "1/3", "2/3", 0.25], ["S", "4f", "1/3", "2/3", 0.6442]]}}, "notes_on_the_results": {"notes": ["Relaxed Na₂S₂ (its formula unit is taken as NaS): space group P6_3/mmc, 8 atoms in the primitive cell, 21.35 Å³ per atom, 2.14 g/cm³", "Neighbours: Na1 has 6 S at 2.93 Å [NaS₆ octahedron, angles 82 to 98°]. Na2 has 6 S at 2.77 Å. S has 1 S at 2.17 Å and 6 Na (3 at 2.77 and 3 at 2.93 Å). The shortest Na–Na distance is 3.59 Å.", "Formation energy: −0.903 eV per atom, from bcc Na (space group Im-3m) and orthorhombic S₈ (space group Fddd).", "Magnetism: no moments survive from a start with parallel spins.", "Band gap (OFR2): 1.37 eV, direct, at Γ."]}, "run_times": {"this_calculation": ["VASP, OFR2 single point, 2 runs (8 atoms): 83 s (32 k-points, spin-polarised, light settings) and 2.4 min (147 k-points) on 4 vCPUs (AMD EPYC).", "The learned potential PET-OMat, finite-difference Hessian to precondition DFT's relaxation (8 atoms): 8 s on 4 vCPUs (Intel Xeon).", "VASP, OFR2 relaxation (8 atoms, 32 k-points, 3 steps): 2.7 min on 16 vCPUs (AMD EPYC).", "VASP, OFR2 single point with band energies (8 atoms, 75 k-points, bands at 51 k-points): 78 s on 16 vCPUs (AMD EPYC).", "Together these used 79 vCPU-minutes."]}}